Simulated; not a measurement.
{"formula": "LiAgSiF6", "space_group": "P-31c", "property": "spin–orbit splittings at the band edges", "method": {"name": "r²SCAN with spin–orbit coupling", "program": "dft", "known_error": "In our tests on 11 semiconductors with no atom heavier than tellurium, r²SCAN's split-off energies were typically 5% under the measured ones (in Carrier and Wei, arXiv:cond-mat/0403409), while its gaps are usually too narrow, and its spin splittings have had only one test against measurement (Sakano et al., arXiv:1205.3005)."}, "notes": ["The bands, and so the gap, were made self-consistent with spin–orbit coupling, with no atom moved.", "The crystal has an inversion, which with time reversal keeps every level twofold, so no band's spins are split.", "The remaining notes are on the crystal's structure and ground state.", "r²SCAN puts Cu's and Ag's filled d levels too high, so such a compound's gap is typically 1 to 2 eV too narrow, and can close."], "structure": {"cell": {"a": 4.971, "c": 10.345}, "sites": [["Li", "2c", "1/3", "2/3", 0.25], ["Ag", "2b", 0, 0, 0], ["Si", "2d", "2/3", "1/3", 0.25], ["F", "12i", 0.0457, 0.3948, 0.6563]], "relaxed_in": "r²SCAN", "starting_structure": "a calculated one from the Alexandria database"}, "values": {"r²SCAN_gap_without_the_coupling_eV": 3.78, "r²SCAN_gap_with_the_coupling_eV": 3.69, "valence_top_at": "Γ", "conduction_bottom_at": "Γ", "valence_spin_splitting_meV": 0, "valence_spin_splitting_coefficient_α_eV_Å": 0, "conduction_spin_splitting_meV": 0, "conduction_spin_splitting_coefficient_α_eV_Å": 0}, "ground_state": {"method": "r²SCAN", "program": "dft", "energy_above_hull_meV_per_atom": 8, "magnetic_order": "none"}, "notes_on_the_results": {"notes": ["Without the coupling, neither edge is a threefold level that lies clear of the other bands, so no split-off energy is given."]}, "run_times": {"this_property": ["r²SCAN+SOC single point with band energies (18 atoms, 48 k-points, with a search for the band edges over many further k-points): 9 s on 16 vCPUs (AMD EPYC)."]}}